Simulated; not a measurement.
{"material": "amorphous Ta₃₉La₃₃Hf₂₈ oxide", "nominal_atomic_percent": {"Hf": 9.24, "La": 10.89, "O": 67.0, "Ta": 12.87}, "how_its_cells_were_made": "The learned potential PET-MAD-S 1.6 cooled 6 melts of about 101 atoms (starting temperature 4400 to 4500 K) at 97 to 99 K/ps, with its pressure corrected to DFT's, to 45% of their starting temperature, and then to 300 K in a few ps. VASP, in r²SCAN+rVV10 without spin, then relaxed each glass's atoms and volume at 0 K. Springs kept the hot anions from pairing. So fast a quench leaves more disorder than a real glass has, and the composition may really crystallise or unmix.", "cell": "Number 6 of 6. One cell's values scatter about the glass's.", "atoms_in_the_cell": {"Hf": 10, "La": 11, "O": 69, "Ta": 13}, "structure": {"method": "A learned potential's quench, last relaxed in r²SCAN+rVV10 by our DFT code.", "cubic_cell_side_angstrom": 11.456, "positions_angstrom": {"Hf": [[5.48, 1.95, 2.14], [1.99, 2.56, 10.95], [9.8, 8.68, 11.27], [0.0, 5.48, 0.53], [1.58, 9.82, 6.28], [5.33, 5.03, 6.83], [1.53, 8.54, 0.68], [4.11, 6.74, 10.03], [2.84, 0.04, 1.6], [11.3, 4.03, 8.97]], "La": [[2.11, 5.88, 6.74], [11.36, 11.28, 9.93], [3.72, 10.7, 9.32], [5.01, 11.4, 5.52], [7.98, 10.41, 2.49], [9.32, 6.9, 3.12], [8.71, 6.18, 8.34], [4.43, 7.79, 4.51], [7.55, 0.68, 10.78], [10.79, 3.84, 5.27], [2.35, 2.07, 7.32]], "O": [[5.94, 5.44, 4.86], [2.19, 0.52, 11.1], [10.2, 4.39, 1.7], [8.49, 2.92, 0.65], [6.35, 10.57, 9.29], [9.45, 0.63, 1.48], [3.47, 7.75, 0.31], [9.95, 4.69, 10.47], [7.08, 8.01, 7.9], [3.43, 6.14, 2.78], [4.3, 10.54, 0.31], [4.19, 0.67, 2.99], [5.06, 4.02, 2.6], [7.11, 4.81, 10.54], [1.52, 11.04, 7.83], [5.54, 8.8, 2.58], [0.18, 7.26, 10.93], [8.79, 7.05, 6.23], [0.89, 1.57, 5.41], [9.34, 2.02, 6.19], [1.16, 0.56, 2.56], [6.65, 0.59, 1.49], [3.66, 2.8, 9.73], [0.09, 2.17, 0.35], [9.65, 3.97, 7.77], [1.57, 4.73, 1.78], [7.08, 1.25, 6.79], [7.09, 11.4, 4.49], [9.36, 8.8, 1.73], [3.34, 9.81, 5.49], [0.84, 2.19, 9.23], [5.69, 2.66, 0.21], [10.68, 2.32, 3.4], [0.85, 3.96, 7.22], [1.7, 4.55, 4.58], [7.2, 4.32, 7.35], [6.78, 9.59, 0.19], [3.19, 2.64, 1.24], [8.36, 7.85, 10.07], [11.11, 6.03, 4.24], [0.41, 10.3, 4.8], [2.09, 7.32, 4.73], [8.62, 4.61, 4.37], [5.99, 9.12, 5.74], [1.89, 9.08, 10.04], [2.4, 6.58, 9.09], [6.51, 2.48, 9.08], [0.64, 7.08, 1.91], [4.16, 5.05, 11.41], [5.06, 5.25, 8.94], [8.14, 8.62, 4.22], [8.74, 10.22, 6.65], [1.13, 4.44, 10.6], [1.21, 8.13, 7.21], [4.29, 6.66, 6.59], [2.48, 9.63, 2.04], [3.84, 3.85, 6.69], [9.06, 1.72, 9.1], [9.67, 0.08, 4.23], [7.46, 5.32, 2.03], [9.21, 10.52, 10.66], [0.07, 9.81, 0.34], [5.87, 7.45, 11.04], [11.26, 6.12, 8.49], [10.76, 9.0, 9.13], [4.71, 8.52, 9.19], [4.09, 0.55, 7.45], [9.47, 6.5, 0.68], [6.78, 2.53, 3.63]], "Ta": [[7.8, 8.64, 6.08], [1.44, 6.05, 3.51], [6.95, 4.4, 3.65], [8.15, 2.62, 7.75], [8.44, 0.37, 5.67], [10.15, 2.31, 1.55], [0.11, 0.58, 4.07], [3.54, 4.59, 1.65], [5.41, 3.59, 10.08], [8.47, 4.83, 0.36], [6.66, 8.76, 9.65], [0.73, 7.81, 9.06], [5.1, 8.88, 0.81]]}}, "density": {"method": "The volume that VASP's r²SCAN+rVV10 gave after the learned potential's quench.", "known_error": "It was 4% from the measured density (root mean square) in 45 oxide glasses and dense films.", "g_per_cm3": 7.48}, "thermal_conductivity": {"method": "Calculated by the harmonic theory of Allen and Feldman, in r²SCAN+rVV10 without spin, by our plane-wave PAW DFT code. That relaxed the cell's atoms again at its volume, to 0.003 eV/Å, and found its force constants by perturbation theory, at 500 eV and Γ. They were interpolated to 4×4×4 wavevectors, with the long-ranged forces of the Born charges. A mode's diffusivity sums its couplings to the others by the heat flux, and we gave that sum's delta function a Gaussian's standard deviation of 0.98 meV, which is four spacings of the lower half of the modes. The modes have Bose–Einstein statistics, and the structure is frozen at every temperature. Anharmonicity, the long free paths of sound waves, any electrons' heat and a film's interfaces are left out.", "known_error": "It usually reads low, and it failed its check on films. For about 55 bulk oxide glasses at room temperature, it gave a median 0.8 of the measured value, and 0.65 to 1.1 for eight in ten. About a quarter of those were measured as diffusivities, which we multiplied by our own heat capacities. For 19 oxide and nitride films the median was 0.8 too, but that range was 0.5 to 1.6, and it predicted the changes between one laboratory's films no better than assuming none. In–Zn and In–Ga–Zn oxides read 0.45 to 0.75, and no oxide of Hf or Zr could be checked. Other temperatures are nearly unchecked, and the cold values can be much lower still, as Si₃N₄'s was at 100 K.", "at_300_k_w_per_m_k": 0.636, "along_x_y_and_z_at_300_k_w_per_m_k": [0.681, 0.626, 0.603], "by_temperature_w_per_m_k": {"100 K": 0.349, "150 K": 0.458, "200 K": 0.538, "250 K": 0.595, "300 K": 0.636, "400 K": 0.688, "500 K": 0.717, "600 K": 0.734}}, "dielectric_response": {"method": "Perturbation theory in r²SCAN+rVV10 by our DFT code, on a shifted 2×2×2 mesh, with the ions' part from the harmonic modes at Γ. One soft mode can dominate that part in a cell.", "known_error": "These weren't themselves checked against measurements. In 356 oxide cells both constants were a median 2% above those of a method in VASP, whose static constant erred by about 25% against measured oxides. That one was 1.6 to 1.8 times too high for five of nine films with much La or Zr, and only 0.4 to 0.6 of the four highest measured constants, those of Nb₂O₅, SrTa₂O₆, LaLuO₃ and a bismuth borate.", "electronic_dielectric_constant": 4.05, "static_dielectric_constant": 18.0, "mean_born_charges_e": {"Hf": 4.87, "La": 4.33, "O": -2.42, "Ta": 5.42}}, "run_times": ["r²SCAN+rVV10 relaxation, perturbation theory with a field and Allen–Feldman sums in our DFT code (103 atoms): 918 s on 16 vCPUs (AMD EPYC)."]}